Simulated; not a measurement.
{"formula": "NiSn2", "space_group": "Cmce", "property": "relaxed structure and formation energy", "method": {"name": "r²SCAN", "program": "dft", "known_error": "On alloys and other crystals with few anions or none in our tests, it missed measured formation enthalpies by 0.05 eV per atom and volumes by 1.5% on average. Its competing phases and elements may have used any of our builds. Put on one zero, their energies agreed within 0.13 meV per atom in nine of ten, but about one magnetic run in fifty ended in another state."}, "notes": ["A learned potential took the relaxation's first steps, and DFT finished it. No distortion of lower symmetry was looked for, except any that an order of spins or orbitals brings, so the crystal may be unstable against one.", "The values with spin–orbit coupling rest on a further run, with no atom moved. All the others leave it out.", "The hull is built from a list of measured and predicted phases of these elements, in the same method. Most of those were relaxed by a learned potential and then loosely by DFT, which in a few left the potential's cell as it was.", "In our tests the cohesive energies of 22 transition metals missed by 0.4 eV per atom on average, and a compound carries its elements' errors in proportion.", "The states at the Fermi level are averaged over about 0.1 eV.", "A label such as Sn1 counts that element's sites, in the structure's order.", "The formation energy is relative to ferromagnetic fcc Ni and grey Sn.", "r²SCAN puts grey tin, the reference for Sn, about 0.1 eV per atom too far below white tin, the metal (against the real difference in Mehl et al., arXiv:2010.07168). So a metal's formation energy can be about 0.1 eV too high for each Sn atom, as our fit to measured intermetallics also finds, with a wide scatter. That changes its energy above the hull only where elemental Sn is a competing phase."], "values": {"formation_energy_eV_per_atom": -0.092, "energy_above_hull_meV_per_atom": 48, "cohesive_energy_eV_per_atom": 3.82, "band_gap_eV": 0.0, "states_at_fermi_level_per_eV_per_atom": 0.39, "unenhanced_sommerfeld_coefficient_mJ_per_K2_per_mol_of_atoms": 0.92, "density_g_per_cm3": 8.42, "volume_Å3_per_atom": 19.47, "magnetic_order": "none", "formation_energy_with_spin_orbit_eV_per_atom": -0.087, "band_gap_with_spin_orbit_eV": 0.0, "states_at_fermi_level_with_spin_orbit_per_eV_per_atom": 0.39, "dimensions_of_bonding": 3, "is_polar": false, "nearest_neighbours_Å": {"Ni–Ni": 2.68, "Ni–Sn": 2.7}, "neighbours": {"Ni": "1 Ni at 2.68 Å and 8 Sn at 2.70 to 2.76 Å", "Sn1": "4 Ni (2 at 2.73 and 2 at 2.76 Å) and 6 Sn (2 at 3.05 and 4 at 3.15 Å)", "Sn2": "4 Ni (2 at 2.70 and 2 at 2.72 Å) and 7 Sn at 2.91 to 3.34 Å"}, "lowest_mixture_of_other_formulas": [{"formula": "NiSn", "space_group": "P6_3/mmc", "share_of_atoms": 0.667, "formation_energy_eV_per_atom": -0.21}, {"formula": "Sn", "share_of_atoms": 0.333}], "energy_above_that_mixture_meV_per_atom": 48}, "structure": {"cell": {"a": 11.774, "b": 6.306, "c": 6.295}, "sites": [["Ni", "8d", 0.1138, 0, 0], ["Sn", "8e", 0.25, 0.247, 0.25], ["Sn", "8f", 0, 0.1621, 0.6641]], "relaxed_in": "r²SCAN", "before_relaxation": {"source": "a calculated one from the Alexandria database", "space_group": "Cmce", "cell": {"a": 11.905, "b": 6.393, "c": 6.36}, "sites": [["Ni", "8d", 0.113, 0, 0], ["Sn", "8e", 0.25, 0.2382, 0.25], ["Sn", "8f", 0, 0.1616, 0.6649]]}}, "notes_on_the_results": {"notes": ["Another structure of this formula, one built by analogy with a form of PtSn₂, in space group Fm-3m, lies 37 meV per atom below the crystal. That structure has a formation energy of −0.129 eV per atom and 20.0 Å³ per atom, and is listed with 3 atoms in its primitive cell. On its own mesh of k-points, that structure's gap is zero in r²SCAN.", "No lower state came from starting with parallel spins."]}, "run_times": {"relaxation_and_ground_state": ["The learned potential PET-OMat, first guess at the structure, which DFT may not use (12 atoms): 9 s on 4 vCPUs (AMD EPYC).", "r²SCAN single point, 4 runs (12 atoms): from 13 s (144 k-points, light settings) to 38 s (144 k-points, spin-polarised, light settings) on 4 vCPUs, summing to 87 s.", "r²SCAN single point (12 atoms, 448 k-points): 9 s on 16 vCPUs (AMD EPYC).", "r²SCAN relaxation, 2 runs (12 atoms): 12 s (180 k-points, 6 steps) and 16 s (448 k-points, 4 steps) on 16 vCPUs (AMD EPYC).", "r²SCAN single point with band energies (12 atoms, 200 k-points, bands at 172 k-points): 12 s on 16 vCPUs (AMD EPYC).", "r²SCAN single point with density of states (12 atoms, 90 k-points, 720-point k-mesh for the density of states): 17 s on 16 vCPUs (AMD EPYC).", "r²SCAN+SOC single point with density of states (12 atoms, 90 k-points, 720-point k-mesh for the density of states): 35 s on 16 vCPUs (AMD EPYC).", "Together these used 33 vCPU-minutes."]}}